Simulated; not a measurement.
{"material": "β-In₀.₂₅Ga₁.₇₅O₃/β-In₀.₅Ga₁.₅O₃ on β-In₀.₅Ga₁.₅O₃(−201)", "family": "junctions of β-Ga₂O₃'s alloys", "design": {"substrate": "beta-In0.5Ga1.5O3", "face": "-201", "first": "beta-In0.25Ga1.75O3", "second": "beta-In0.5Ga1.5O3"}, "junction": "β-In₀.₂₅Ga₁.₇₅O₃/β-In₀.₅Ga₁.₅O₃ on β-In₀.₅Ga₁.₅O₃(−201)", "structure": "β-gallia", "substrate": "β-In₀.₅Ga₁.₅O₃", "face": "(−201)", "method": {"program": "dft", "version": "0.2.0 for most permittivities and relaxations of superlattices", "settings": "PAW at 520 eV. Each layer is relaxed in r²SCAN as a strained bulk crystal. Its band edges are those of a dielectric-dependent hybrid, which is PBE0 with its share of exact exchange set once to the inverse of the layer's electronic permittivity in r²SCAN. r²SCAN adds the shifts from a finer k-mesh and from spin–orbit coupling. The potentials at the atoms of an r²SCAN superlattice line up the two layers, whose middles are held while the interfaces relax, and the barriers are the mean of its two interfaces'."}, "check_against_measurements": {"summary": "The barrier for electrons was compared with 10 measured junctions of β-(Al,Ga)₂O₃ on β-Ga₂O₃ (Bhuiyan et al., 2020, 2021 and 2023; Wakabayashi et al., 2018), each a valence offset from photoemission plus measured gaps, with up to 52% Al, which was rounded to eighths. Its mean error was 0.07 eV in a value and 0.12 eV in a change between two junctions, but nine of the ten come from one laboratory and are uncertain by 0.15 to 0.2 eV, and four are on (100), which isn't offered here since its calculated value depends by up to 0.2 eV on where the alloy's cell is cut. The barrier for holes, on which the type of alignment rests, failed its check, and the face's effect, alloys with In or more Al, other substrates and the gaps are unchecked.", "properties": {"barrier for electrons": {"bar": "met", "least_change_taken_as_resolved": "0.2 eV"}}, "failed": {"barrier for holes": "an error in a change of 0.133 eV, against a bar of 0.06 and 0.125 for predicting no change"}}, "warnings": "An alloy is one small ordered cell, the interfaces are undoped, and the atoms don't vibrate. Whether a layer could be grown, or would relax its strain, separate or take another structure, is untested.", "definitions": "The barrier for electrons is the second layer's conduction edge less the first's, and that for holes is the first's valence edge less the second's. Of the four methods, the last is the result, and the only one that the check against measurements speaks of. The substrate only sets the lattice in the plane. Strain is positive under tension, against a lattice that in an alloy is interpolated linearly between calculated ones.", "barriers_from_the_first_layer_into_the_second_eV": {"r²SCAN": {"electrons": 0.026, "holes": -0.123}, "HSE06": {"electrons": 0.017, "holes": -0.125}, "dielectric-dependent hybrid": {"electrons": 0.019, "holes": -0.119}, "that hybrid with spin–orbit coupling": {"electrons": 0.019, "holes": -0.119}}, "calculated_alignment": "between straddling and staggered, as one barrier is under 0.1 eV", "layers": [{"material": "β-In₀.₂₅Ga₁.₇₅O₃", "is_an_ordered_model_of_an_alloy": true, "strains_along_the_cell_vectors_in_the_plane_percent": [1.75, 1.52], "principal_strains_in_the_plane_percent": [1.52, 1.75], "strain_along_the_growth_percent": -1.39, "mean_bonds_A": {"In–O": 2.155, "Ga–O": 2.026, "Ga–O in tetrahedra": 1.856}, "electronic_permittivity_r2scan": 3.85, "share_of_exact_exchange": 0.259, "orbitals_of_the_edges_r2scan": {"valence": {"O 2p": 0.985, "Ga 3d": 0.01}, "conduction": {"O 2s": 0.304, "O 2p": 0.015, "In 5s": 0.108, "Ga 4s": 0.565, "Ga 4p": 0.008}}, "gap_eV": {"r²SCAN": 2.589, "HSE06": 3.713, "dielectric-dependent hybrid": 4.52, "that hybrid with spin–orbit coupling": 4.521}, "structure_before_relaxing_A": {"symbols": ["O", "O", "O", "O", "O", "O", "O", "O", "O", "O", "O", "O", "In", "Ga", "Ga", "Ga", "Ga", "Ga", "Ga", "Ga"], "cell": [[15.257528, 0.0, 0.0], [0.0, 3.133, 0.0], [3.42784, 0.0, 4.683944]], "positions": [[3.383394, 0.0, 1.016416], [11.012157, 1.5665, 1.016416], [13.49416, 0.0, 1.030468], [5.865397, 1.5665, 1.030468], [8.476111, 0.0, 1.241245], [16.104875, 1.5665, 1.241245], [10.209256, 0.0, 3.442699], [2.580492, 1.5665, 3.442699], [5.191207, 0.0, 3.653476], [12.819971, 1.5665, 3.653476], [15.301974, 0.0, 3.667528], [7.67321, 1.5665, 3.667528], [5.208126, 0.0, 0.028104], [12.83689, 1.5665, 0.028104], [13.477241, 0.0, 4.65584], [5.848477, 1.5665, 4.65584], [15.204069, 0.0, 1.803318], [7.575305, 1.5665, 1.803318], [3.481299, 0.0, 2.880626], [11.110063, 1.5665, 2.880626]]}, "structure_after_relaxing_A": {"symbols": ["O", "O", "O", "O", "O", "O", "O", "O", "O", "O", "O", "O", "In", "Ga", "Ga", "Ga", "Ga", "Ga", "Ga", "Ga"], "cell": [[15.257528, 0.0, 0.0], [0.0, 3.133, 0.0], [3.533614, 0.0, 4.663981]], "positions": [[3.258185, 0.0, 1.040639], [11.113746, 1.5665, 0.998515], [13.531038, 0.0, 0.999178], [6.01322, 1.5665, 1.103425], [8.600878, 0.0, 1.259479], [16.050615, 1.5665, 1.234252], [10.480647, 0.0, 3.381537], [2.60557, 1.5665, 3.443105], [5.115492, 0.0, 3.688271], [12.956751, 1.5665, 3.693122], [15.377051, 0.0, 3.641708], [7.615111, 1.5665, 3.601378], [5.19964, 0.0, -0.014605], [12.840214, 1.5665, 0.009292], [13.649602, 0.0, 4.655654], [5.822009, 1.5665, 4.638417], [15.214418, 0.0, 1.770384], [7.714328, 1.5665, 1.733339], [3.43676, 0.0, 2.905068], [11.316149, 1.5665, 2.857652]]}}, {"material": "β-In₀.₅Ga₁.₅O₃", "is_an_ordered_model_of_an_alloy": true, "strains_along_the_cell_vectors_in_the_plane_percent": [0.0, 0.0], "principal_strains_in_the_plane_percent": [-0.0, 0.0], "strain_along_the_growth_percent": 0.11, "mean_bonds_A": {"In–O": 2.15, "Ga–O": 2.028, "Ga–O in tetrahedra": 1.851}, "electronic_permittivity_r2scan": 3.85, "share_of_exact_exchange": 0.26, "orbitals_of_the_edges_r2scan": {"valence": {"O 2p": 0.986, "Ga 3d": 0.011}, "conduction": {"O 2s": 0.296, "O 2p": 0.023, "In 5s": 0.194, "Ga 4s": 0.473, "Ga 4p": 0.011}}, "gap_eV": {"r²SCAN": 2.492, "HSE06": 3.605, "dielectric-dependent hybrid": 4.42, "that hybrid with spin–orbit coupling": 4.421}, "structure_before_relaxing_A": {"symbols": ["O", "O", "O", "O", "O", "O", "O", "O", "O", "O", "O", "O", "In", "Ga", "In", "Ga", "Ga", "Ga", "Ga", "Ga"], "cell": [[15.257528, 0.0, 0.0], [0.0, 3.133, 0.0], [3.497942, 0.0, 4.768626]], "positions": [[3.398606, 0.0, 1.034792], [11.02737, 1.5665, 1.034792], [13.509583, 0.0, 1.049098], [5.880819, 1.5665, 1.049098], [8.494688, 0.0, 1.263686], [16.123452, 1.5665, 1.263686], [10.260782, 0.0, 3.50494], [2.632018, 1.5665, 3.50494], [5.245887, 0.0, 3.719528], [12.874651, 1.5665, 3.719528], [15.356864, 0.0, 3.733834], [7.7281, 1.5665, 3.733834], [5.208547, 0.0, 0.028612], [12.837311, 1.5665, 0.028612], [13.546923, 0.0, 4.740014], [5.918159, 1.5665, 4.740014], [15.231058, 0.0, 1.835921], [7.602294, 1.5665, 1.835921], [3.524412, 0.0, 2.932705], [11.153176, 1.5665, 2.932705]]}, "structure_after_relaxing_A": {"symbols": ["O", "O", "O", "O", "O", "O", "O", "O", "O", "O", "O", "O", "In", "Ga", "In", "Ga", "Ga", "Ga", "Ga", "Ga"], "cell": [[15.257528, 0.0, 0.0], [0.0, 3.133, 0.0], [3.520369, 0.0, 4.773967]], "positions": [[3.252927, 0.0, 1.079711], [11.217324, 1.5665, 1.049634], [13.636042, -0.0, 0.980652], [5.892024, 1.5665, 1.149895], [8.403776, 0.0, 1.355759], [16.091821, 1.5665, 1.270778], [10.374121, -0.0, 3.418208], [2.686076, 1.5665, 3.503189], [5.141855, 0.0, 3.793314], [12.885873, 1.5665, 3.624072], [15.52497, -0.0, 3.694256], [7.560573, 1.5665, 3.724333], [5.153892, -0.0, -0.015761], [12.973569, 1.5665, -0.005196], [13.624005, 0.0, 4.789728], [5.804328, 1.5665, 4.779163], [15.286246, -0.0, 1.830421], [7.550317, 1.5665, 1.867712], [3.49165, 0.0, 2.943546], [11.227579, 1.5665, 2.906255]]}}], "superlattice": {"thicknesses_A": {"β-In₀.₂₅Ga₁.₇₅O₃": 14.0, "β-In₀.₅Ga₁.₅O₃": 14.3}, "atoms_held": [1, 4, 7, 10, 13, 16, 19, 22, 25, 28, 31, 34, 37, 40, 43, 46, 49, 52, 55, 58, 61, 64, 67, 70, 73, 76, 79, 82, 85, 88, 91, 94, 97, 100, 103, 106, 109, 112, 115, 118], "structure_before_relaxing_A": {"symbols": ["O", "O", "O", "O", "O", "O", "O", "O", "O", "O", "O", "O", "O", "O", "O", "O", "O", "O", "O", "O", "O", "O", "O", "O", "O", "O", "O", "O", "O", "O", "O", "O", "O", "O", "O", "O", "In", "In", "In", "Ga", "Ga", "Ga", "Ga", "Ga", "Ga", "Ga", "Ga", "Ga", "Ga", "Ga", "Ga", "Ga", "Ga", "Ga", "Ga", "Ga", "Ga", "Ga", "Ga", "Ga", "O", "O", "O", "O", "O", "O", "O", "O", "O", "O", "O", "O", "O", "O", "O", "O", "O", "O", "O", "O", "O", "O", "O", "O", "O", "O", "O", "O", "O", "O", "O", "O", "O", "O", "O", "O", "In", "In", "In", "Ga", "Ga", "Ga", "In", "In", "In", "Ga", "Ga", "Ga", "Ga", "Ga", "Ga", "Ga", "Ga", "Ga", "Ga", "Ga", "Ga", "Ga", "Ga", "Ga"], "cell": [[15.257528, 0.0, 0.0], [0.0, 3.133, 0.0], [5.904421, 0.0, 28.313844]], "positions": [[3.258185, 0.0, 1.040639], [6.791799, 0.0, 5.70462], [10.325413, 0.0, 10.368601], [11.113746, 1.5665, 0.998515], [14.64736, 1.5665, 5.662496], [2.923446, 1.5665, 10.326477], [13.531038, 0.0, 0.999178], [1.807124, 0.0, 5.663159], [5.340738, 0.0, 10.32714], [6.01322, 1.5665, 1.103425], [9.546834, 1.5665, 5.767406], [13.080448, 1.5665, 10.431387], [8.600878, 0.0, 1.259479], [12.134492, 0.0, 5.92346], [15.668106, 0.0, 10.587441], [0.793087, 1.5665, 1.234252], [4.326701, 1.5665, 5.898233], [7.860315, 1.5665, 10.562214], [10.480647, 0.0, 3.381537], [14.014261, 0.0, 8.045518], [17.547875, 0.0, 12.709499], [2.60557, 1.5665, 3.443105], [6.139184, 1.5665, 8.107086], [9.672798, 1.5665, 12.771067], [5.115492, 0.0, 3.688271], [8.649106, 0.0, 8.352252], [12.18272, 0.0, 13.016233], [12.956751, 1.5665, 3.693122], [16.490365, 1.5665, 8.357103], [4.766451, 1.5665, 13.021084], [15.377051, 0.0, 3.641708], [3.653137, 0.0, 8.305689], [7.186751, 0.0, 12.96967], [7.615111, 1.5665, 3.601378], [11.148725, 1.5665, 8.265359], [14.682339, 1.5665, 12.92934], [11.104061, 0.0, 28.299239], [8.733254, 0.0, 4.649376], [12.266868, 0.0, 9.313357], [12.840214, 1.5665, 0.009292], [1.1163, 1.5665, 4.673273], [4.649914, 1.5665, 9.337254], [13.649602, 0.0, 4.655654], [17.183216, 0.0, 9.319635], [5.459302, 0.0, 13.983616], [5.822009, 1.5665, 4.638417], [9.355623, 1.5665, 9.302398], [12.889237, 1.5665, 13.966379], [15.214418, 0.0, 1.770384], [3.490504, 0.0, 6.434365], [7.024118, 0.0, 11.098346], [7.714328, 1.5665, 1.733339], [11.247942, 1.5665, 6.39732], [14.781556, 1.5665, 11.061301], [3.43676, 0.0, 2.905068], [6.970374, 0.0, 7.569049], [10.503988, 0.0, 12.23303], [11.316149, 1.5665, 2.857652], [14.849763, 1.5665, 7.521633], [3.125849, 1.5665, 12.185614], [13.853769, 0.0, 15.071654], [17.374138, 0.0, 19.845621], [5.636979, 0.0, 24.619588], [6.560638, 1.5665, 15.041577], [10.081007, 1.5665, 19.815544], [13.601376, 1.5665, 24.589511], [8.979356, 0.0, 14.972595], [12.499725, 0.0, 19.746562], [16.020094, 0.0, 24.520529], [16.492866, 1.5665, 15.141838], [4.755707, 1.5665, 19.915805], [8.276076, 1.5665, 24.689772], [3.74709, 0.0, 15.347702], [7.267459, 0.0, 20.121669], [10.787828, 0.0, 24.895636], [11.435135, 1.5665, 15.262721], [14.955504, 1.5665, 20.036688], [18.475873, 1.5665, 24.810655], [5.717435, 0.0, 17.410151], [9.237804, 0.0, 22.184118], [12.758173, 0.0, 26.958085], [13.286918, 1.5665, 17.495132], [16.807287, 1.5665, 22.269099], [20.327656, 1.5665, 27.043066], [15.742697, 0.0, 17.785257], [19.263066, 0.0, 22.559224], [7.525907, 0.0, 27.333191], [8.229187, 1.5665, 17.616015], [11.749556, 1.5665, 22.389982], [15.269925, 1.5665, 27.163949], [10.868284, 0.0, 17.686199], [14.388653, 0.0, 22.460166], [17.909022, 0.0, 27.234133], [18.161415, 1.5665, 17.716276], [6.424256, 1.5665, 22.490243], [9.944625, 1.5665, 27.26421], [15.754734, 0.0, 13.976182], [4.017575, 0.0, 18.750149], [7.537944, 0.0, 23.524116], [8.316883, 1.5665, 13.986747], [11.837252, 1.5665, 18.760714], [15.357621, 1.5665, 23.534681], [8.967319, 0.0, 18.781671], [12.487688, 0.0, 23.555638], [10.103636, 0.0, 0.015761], [16.40517, 1.5665, 18.771106], [19.925539, 1.5665, 23.545073], [2.283959, 1.5665, 0.005196], [10.62956, 0.0, 15.822364], [14.149929, 0.0, 20.596331], [17.670298, 0.0, 25.370298], [18.151159, 1.5665, 15.859655], [6.414, 1.5665, 20.633622], [9.934369, 1.5665, 25.407589], [14.092492, 0.0, 16.935489], [17.612861, 0.0, 21.709456], [5.875702, 0.0, 26.483423], [6.570893, 1.5665, 16.898198], [10.091262, 1.5665, 21.672165], [13.611631, 1.5665, 26.446132]]}, "structure_after_relaxing_A": {"symbols": ["O", "O", "O", "O", "O", "O", "O", "O", "O", "O", "O", "O", "O", "O", "O", "O", "O", "O", "O", "O", "O", "O", "O", "O", "O", "O", "O", "O", "O", "O", "O", "O", "O", "O", "O", "O", "In", "In", "In", "Ga", "Ga", "Ga", "Ga", "Ga", "Ga", "Ga", "Ga", "Ga", "Ga", "Ga", "Ga", "Ga", "Ga", "Ga", "Ga", "Ga", "Ga", "Ga", "Ga", "Ga", "O", "O", "O", "O", "O", "O", "O", "O", "O", "O", "O", "O", "O", "O", "O", "O", "O", "O", "O", "O", "O", "O", "O", "O", "O", "O", "O", "O", "O", "O", "O", "O", "O", "O", "O", "O", "In", "In", "In", "Ga", "Ga", "Ga", "In", "In", "In", "Ga", "Ga", "Ga", "Ga", "Ga", "Ga", "Ga", "Ga", "Ga", "Ga", "Ga", "Ga", "Ga", "Ga", "Ga"], "cell": [[15.257528, 0.0, 0.0], [0.0, 3.133, 0.0], [5.904421, 0.0, 28.313844]], "positions": [[3.233814, -0.0, 1.042556], [6.791799, 0.0, 5.70462], [10.330628, -0.0, 10.379233], [11.250421, 1.5665, 1.022774], [14.64736, 1.5665, 5.662496], [2.926762, 1.5665, 10.333473], [13.601441, 0.0, 0.95171], [1.807124, 0.0, 5.663159], [5.35192, -0.0, 10.336179], [5.897774, 1.5665, 1.096853], [9.546834, 1.5665, 5.767406], [13.090761, 1.5665, 10.436236], [8.420716, -0.0, 1.313494], [12.134492, 0.0, 5.92346], [15.670712, -0.0, 10.591562], [0.81352, 1.5665, 1.243922], [4.326701, 1.5665, 5.898233], [7.86263, 1.5665, 10.572216], [10.466865, 0.0, 3.342945], [14.014261, 0.0, 8.045518], [17.540777, -0.0, 12.722112], [2.610851, 1.5665, 3.449189], [6.139184, 1.5665, 8.107086], [9.675873, 1.5665, 12.78518], [5.120547, 0.0, 3.687302], [8.649106, 0.0, 8.352252], [12.195152, -0.0, 13.039039], [12.972602, 1.5665, 3.709502], [16.490365, 1.5665, 8.357103], [4.755768, 1.5665, 13.038501], [15.382229, -0.0, 3.645889], [3.653137, 0.0, 8.305689], [7.187877, -0.0, 13.003353], [7.585082, 1.5665, 3.643419], [11.148725, 1.5665, 8.265359], [14.694873, 1.5665, 12.949223], [11.048024, 0.0, 28.26244], [8.733254, 0.0, 4.649376], [12.267643, -0.0, 9.327361], [12.957889, 1.5665, -0.056527], [1.1163, 1.5665, 4.673273], [4.658068, 1.5665, 9.351875], [13.664687, -0.0, 4.673951], [17.183216, 0.0, 9.319635], [5.44648, -0.0, 14.001519], [5.815554, 1.5665, 4.660212], [9.355623, 1.5665, 9.302398], [12.902698, 1.5665, 13.994351], [15.245634, 0.0, 1.775076], [3.490504, 0.0, 6.434365], [7.034196, -0.0, 11.128492], [7.561177, 1.5665, 1.792524], [11.247942, 1.5665, 6.39732], [14.788802, 1.5665, 11.080836], [3.44218, 0.0, 2.90181], [6.970374, 0.0, 7.569049], [10.510454, -0.0, 12.255159], [11.346101, 1.5665, 2.880983], [14.849763, 1.5665, 7.521633], [3.118563, 1.5665, 12.197126], [13.881479, 0.0, 15.069998], [17.374138, 0.0, 19.845621], [5.632373, 0.0, 24.607902], [6.435179, 1.5665, 15.015286], [10.081007, 1.5665, 19.815544], [13.601234, 1.5665, 24.582927], [8.918455, -0.0, 15.013217], [12.499725, 0.0, 19.746562], [16.009332, 0.0, 24.512042], [16.608127, 1.5665, 15.144104], [4.755707, 1.5665, 19.915805], [8.263975, 1.5665, 24.684294], [3.92582, 0.0, 15.289416], [7.267459, 0.0, 20.121669], [10.783358, 0.0, 24.886878], [11.421408, 1.5665, 15.255532], [14.955504, 1.5665, 20.036688], [18.473363, 1.5665, 24.800103], [5.730151, -0.0, 17.445172], [9.237804, 0.0, 22.184118], [12.763347, 0.0, 26.940809], [13.283263, 1.5665, 17.490552], [16.807287, 1.5665, 22.269099], [20.328319, 1.5665, 27.026395], [15.738924, -0.0, 17.788571], [19.263066, 0.0, 22.559224], [7.515214, 0.0, 27.311637], [8.211454, 1.5665, 17.597258], [11.749556, 1.5665, 22.389982], [15.280032, 1.5665, 27.15463], [10.863894, 0.0, 17.682068], [14.388653, 0.0, 22.460166], [17.909706, 0.0, 27.200035], [18.193578, 1.5665, 17.672848], [6.424256, 1.5665, 22.490243], [9.931565, 1.5665, 27.241442], [15.810429, -0.0, 14.008631], [4.017575, 0.0, 18.750149], [7.536756, 0.0, 23.509609], [8.204154, 1.5665, 14.053729], [11.837252, 1.5665, 18.760714], [15.349777, 1.5665, 23.52132], [8.954276, 0.0, 18.763902], [12.487688, 0.0, 23.555638], [10.122532, 0.0, 0.002914], [16.411169, 1.5665, 18.752675], [19.925539, 1.5665, 23.545073], [2.272154, 1.5665, -0.022838], [10.604421, -0.0, 15.816976], [14.149929, 0.0, 20.596331], [17.66075, 0.0, 25.340924], [18.302712, 1.5665, 15.798819], [6.414, 1.5665, 20.633622], [9.926559, 1.5665, 25.385432], [14.089504, -0.0, 16.939275], [17.612861, 0.0, 21.709456], [5.871781, 0.0, 26.460524], [6.540959, 1.5665, 16.87561], [10.091262, 1.5665, 21.672165], [13.621418, 1.5665, 26.437262]]}}, "run_times": ["r²SCAN relaxation of a strained layer in the DFT code, 2 runs (20 atoms): 62 to 76 s each on 16 vCPUs (AMD EPYC).", "r²SCAN bands and permittivity of a strained layer in the DFT code, 2 runs (20 atoms): 75 to 77 s each on 16 vCPUs (AMD EPYC).", "r²SCAN, HSE06, dielectric-dependent hybrid and spin–orbit levels of a strained layer in the DFT code, 2 runs (20 atoms): 52 to 76 s each on 16 vCPUs (AMD EPYC).", "r²SCAN relaxation of the superlattice (120 atoms): 116 s on 16 vCPUs (AMD EPYC)."]}